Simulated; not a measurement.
{"formula": "Mn2Al9", "space_group": "P2_1/c", "property": "relaxed structure and formation energy", "method": {"name": "r²SCAN", "program": "dft", "known_error": "On magnetic metals in our tests, it missed measured formation enthalpies by 0.08 eV per atom and volumes by 2% on average. Its competing phases and elements may have used one too. Put on one zero, their energies agreed within 0.13 meV per atom in nine of ten, but about one magnetic run in fifty ended in another state."}, "notes": ["A learned potential took the relaxation's first steps, and DFT finished it. No distortion of lower symmetry was looked for, except any that an order of spins or orbitals brings, so the crystal may be unstable against one.", "The hull is built from a list of measured and predicted phases of these elements, in the same method. Most of those were relaxed by a learned potential and then loosely by DFT, which in a few left the potential's cell as it was.", "In our tests the cohesive energies of 22 transition metals missed by 0.4 eV per atom on average, and a compound carries its elements' errors in proportion.", "The states at the Fermi level are averaged over about 0.1 eV.", "A label such as Al1 counts that element's sites, in the structure's order.", "The formation energy is relative to antiferromagnetic δ-Mn (lower in r²SCAN than its usual form) and fcc Al.", "r²SCAN can give a metal moments that are too large, or that the real one lacks, and can choose the wrong order."], "caution": "Some of these results are doubtful; see the notes after them.", "structure": {"cell": {"a": 6.347, "b": 6.541, "c": 8.338, "beta": 101.89}, "sites": [["Mn", "4e", 0.2881, 0.1106, 0.8746], ["Al", "2a", 0, 0, 0], ["Al", "4e", 0.0662, 0.6977, 0.2227], ["Al", "4e", 0.2145, 0.1123, 0.5633], ["Al", "4e", 0.3626, 0.7459, 0.4909], ["Al", "4e", 0.3925, 0.0568, 0.2327]], "relaxed_in": "r²SCAN", "before_relaxation": {"source": "a guess, made by putting other elements into another crystal's structure, and relaxing or resizing it with learned potentials", "space_group": "P2_1/c", "cell": {"a": 6.16, "b": 6.367, "c": 8.784, "beta": 94.28}, "sites": [["Mn", "4e", 0.2617, 0.1175, 0.8349], ["Al", "2a", 0, 0, 0], ["Al", "4e", 0.0515, 0.6695, 0.2207], ["Al", "4e", 0.229, 0.1255, 0.5477], ["Al", "4e", 0.3905, 0.683, 0.4942], ["Al", "4e", 0.4363, 0.0606, 0.2724]]}}, "values": {"formation_energy_eV_per_atom": -0.071, "energy_above_hull_meV_per_atom": 97, "cohesive_energy_eV_per_atom": 3.6, "band_gap_eV": 0.0, "states_at_fermi_level_per_eV_per_atom": 0.44, "unenhanced_sommerfeld_coefficient_mJ_per_K2_per_mol_of_atoms": 1.04, "density_g_per_cm3": 3.46, "volume_Å3_per_atom": 15.4, "magnetic_order": "antiferromagnetic", "kind_of_order_is_decided_in_this_method": true, "net_moment_μB_per_formula_unit": 0.0, "dimensions_of_bonding": 3, "is_polar": false, "nearest_neighbours_Å": {"Mn–Al": 2.4}, "neighbours": {"Mn": "10 Al at 2.40 to 2.94 Å", "Al1": "2 Mn at 2.40 Å (180° apart) and 10 Al at 2.69 to 2.88 Å", "Al2": "2 Mn at 2.56 and 2.63 Å and 9 Al at 2.63 to 3.15 Å", "Al3": "2 Mn at 2.51 and 2.54 Å and 10 Al at 2.69 to 3.21 Å", "Al4": "2 Mn at 2.44 and 2.53 Å and 9 Al at 2.63 to 3.00 Å", "Al5": "3 Mn (1 at 2.62, 1 at 2.63 and 1 at 2.94 Å) and 10 Al at 2.70 to 3.21 Å"}, "shortest_distances_of_other_pairs_Å": {"Mn–Mn": 3.37}, "lowest_mixture_of_other_formulas": [{"formula": "Mn3Al10", "space_group": "P6_3/mmc", "share_of_atoms": 0.788, "formation_energy_eV_per_atom": -0.214, "structure_is_from": "the Materials Project"}, {"formula": "Al", "share_of_atoms": 0.212}], "energy_above_that_mixture_meV_per_atom": 97}, "notes_on_the_results": {"notes": ["The crystal's relaxation moved far from the starting structure.", "Another structure of this formula, one built by analogy with a form of Fe₂Al₉, in space group P2_1/c too but with its atoms arranged differently, lies 15 meV per atom above the crystal."]}, "run_times": {"relaxation_and_ground_state": ["The learned potential PET-OMat, first guess at the structure, which DFT may not use (22 atoms): 12 s on 4 vCPUs (Intel Xeon).", "r²SCAN single point (22 atoms, 30 k-points, spin-polarised): 18 s on 4 vCPUs (AMD EPYC).", "r²SCAN single point, 34 runs: from 7 s (22 atoms, 150 k-points, light settings) to 42 s (44 atoms, 80 k-points, spin-polarised, light settings) on 16 vCPUs (AMD EPYC), summing to 12 min.", "r²SCAN relaxation, 9 runs (spin-polarised): from 32 s (22 atoms, 120 k-points, 8 steps) to 1.9 min (44 atoms, 60 k-points, 8 steps) on 16 vCPUs (AMD EPYC), summing to 8.3 min.", "r²SCAN single point with band energies (22 atoms, 280 k-points, bands at 357 k-points, spin-polarised): 65 s on 16 vCPUs (AMD EPYC).", "Together these used 5.9 vCPU-hours."]}}